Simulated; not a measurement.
{"material": "amorphous SiO₂/largely crystalline HfO₂ with an oxide layer of 75% Sn and 25% Ti", "family": "dipole layers between amorphous silica and largely crystalline hafnia", "design": {"dopant": "Ti", "codopant": "Sn", "share": 75}, "added_cations_1e14_per_cm2": {"Sn": 5.44, "Ti": 1.81}, "method": "Learned potentials made this structure. NEP89 quenched the two films, and PET-MAD relaxed them, and then, with every mass set to 25 u, melted the middle of the stack at 5000 K, held it at 3200 K for 4.5 ps, cooled it to 1400 K in 9 ps and then to 100 K, and relaxed it. r²SCAN at 500 eV (PAW, Γ point, dipole correction) then relaxed it for up to 12 steps, towards 0.12 eV/Å. Atoms tagged 0 stayed where the potentials put them, and those tagged 2 moved as one body. The undoped stacks' and crystalline oxides' values were calculated beforehand in the DFT code, with the same PAW files. A threshold shift is the vacuum step of a blank, which is the same stack with a layer of HfO₂, less this stack's.", "check_against_measurements": "This method missed its check: for six elements, differences between mean shifts were 0.32 V off, where 0.25 was allowed and predicting no change gives 0.44. That supports a large change's direction, and not its size. The other quantities are unchecked. No measured shift was compared for Sn. Measured with Ti alone, in other stacks: about +0.25 V for 1 nm of its oxide (Maeng et al., Applied Physics Letters 96, 082905, 2010).", "limits": "There is no silicon channel, gate metal or fixed charge, and the layer was put at the interface by hand. The potentials have no explicit long-range electrostatics. PET-MAD's energies favour large dipoles more than r²SCAN's do, so it probably exaggerates differences between layers. The slab's free faces can set its gap. The melt's height is fixed by an assumed volume for each oxide, which the added thickness mostly repeats.", "note": "This is one small glass. Its step scatters from glass to glass by 0.6 to 1.2 V, depending on the layer, so only the mean of many is a prediction. A state's shares are as the DFT code divides it among the atoms, and another division would give other shares.", "zero_of_the_shifts": "The blank only adds HfO₂ to HfO₂, which should shift nothing, yet its vacuum step lies 0.26 ± 0.05 V from that of the stack with no layer, for an unknown cause. So the zero of these shifts is unsure by about that much, and those from the blank were mostly more negative than the measured ones. This layer's mean shift is negative from the blank and positive from the stack with no layer, so the calculation doesn't show which way it moves a threshold.", "threshold_shift_of_all_cells_V": {"mean": -0.177, "standard_error": 0.064, "cells": 120, "mean_from_the_stack_with_no_layer": 0.059}, "r2SCAN": {"vacuum_step_hafnia_less_silica_eV": 0.182, "slab_gap_eV": 2.033, "highest_filled_state_shares": {"O": 0.94, "Si": 0.0, "Hf": 0.05, "Sn": 0.01, "Ti": 0.0}, "lowest_empty_state_shares": {"O": 0.58, "Si": 0.09, "Hf": 0.0, "Sn": 0.32, "Ti": 0.0}, "threshold_shift_V": -1.158, "largest_force_left_eV_per_angstrom": 0.129, "dopants": {"Sn": {"effective_coordination_number": 4.96, "oxygen_bond_angstrom": 2.018, "share_of_its_oxygens_on_Si": 0.35, "share_of_its_oxygens_on_Hf": 0.58}, "Ti": {"effective_coordination_number": 4.17, "oxygen_bond_angstrom": 1.854, "share_of_its_oxygens_on_Si": 0.11, "share_of_its_oxygens_on_Hf": 0.78}}, "Si_O_Si_bridges": 40, "oxygens_on_one_Si": 16, "O_O_bonds": 0}, "structure_from_the_learned_potentials": {"cell_angstrom": [10.5, 10.5, 30.0], "elements": "O O O O O O Si O Si Si Si O O O O O Si Si Si O O O O O O Si Si Si O O O Si O O O O Si O O O O Si O O O O Si Si O O Si Si O O Si O O O O O Si Si Si Si O O O Si O O O Si O O Hf O O Hf O Hf O O O Hf O Hf O O O O Hf O Hf Hf Hf Hf O O O O O O Hf O O O Hf O Hf O O O O Hf O O Hf Hf O O O Hf O O Hf O Hf O O O Hf Hf O O O Hf Hf O O O O Hf O O Sn O Sn O O O Sn O Sn O O O O O O O Ti O Ti Sn Sn O O O", "tags": "101110011011010001010010011000100001011110010000100011110011111001010101211122122221221112212111211211222111121122221212211221122111221221112221111111111111111111111111", "positions_angstrom": [[7.747, 2.493, 10.225], [5.072, 6.774, 6.778], [4.493, 7.328, 10.196], [6.964, 7.171, 14.612], [2.196, 8.3, 10.999], [7.881, 7.636, 6.441], [1.552, 8.604, 6.783], [5.417, 4.198, 16.993], [3.252, 5.99, 9.97], [4.148, 9.952, 6.616], [7.912, 7.379, 15.879], [1.634, 6.227, 9.972], [2.979, 3.093, 6.685], [6.795, 1.011, 12.182], [3.766, 5.393, 8.508], [9.77, 1.144, 8.873], [4.413, 2.364, 6.917], [2.347, 10.094, 13.804], [8.202, 1.289, 9.276], [3.751, 5.116, 11.18], [1.189, 4.68, 8.267], [5.832, 3.13, 6.609], [9.261, 6.427, 15.757], [2.469, 7.542, 7.648], [9.342, 5.638, 5.72], [0.788, 8.97, 11.433], [7.192, 10.129, 11.494], [9.357, 4.074, 6.166], [6.7, 7.83, 8.632], [0.802, 9.751, 7.647], [10.023, 7.946, 11.32], [0.252, 5.694, 9.128], [4.373, 0.968, 6.068], [9.897, 6.681, 8.128], [2.63, 5.498, 6.185], [7.34, 7.066, 10.944], [3.447, 0.871, 9.07], [0.819, 1.307, 17.323], [0.495, 10.078, 10.319], [5.407, 5.146, 13.36], [1.044, 9.679, 12.862], [7.42, 2.819, 6.889], [1.883, 1.278, 8.887], [3.318, 3.528, 13.062], [0.444, 3.66, 6.079], [4.423, 2.023, 8.505], [1.805, 4.212, 6.81], [0.62, 0.262, 8.886], [4.943, 1.42, 17.348], [3.784, 10.035, 8.208], [9.432, 7.019, 6.588], [6.34, 7.835, 7.055], [5.874, 9.17, 10.977], [9.802, 5.006, 10.238], [6.119, 7.71, 10.121], [0.286, 4.492, 13.517], [8.34, 2.939, 5.48], [7.462, 1.465, 7.822], [2.784, 1.12, 13.545], [3.778, 0.519, 10.604], [4.537, 4.282, 12.349], [8.547, 7.623, 11.953], [3.431, 2.434, 14.261], [3.541, 6.37, 7.233], [8.438, 3.956, 7.565], [8.006, 9.1, 12.424], [2.795, 9.296, 5.911], [6.992, 2.583, 11.677], [5.598, 9.187, 6.491], [5.559, 3.272, 11.538], [0.24, 7.899, 6.044], [7.425, 10.039, 17.079], [7.73, 3.109, 22.501], [0.84, 1.374, 20.653], [2.468, 6.531, 20.367], [0.502, 3.212, 19.002], [7.729, 10.11, 22.502], [3.891, 1.356, 22.998], [9.192, 6.572, 18.735], [1.226, 6.605, 24.094], [7.774, 1.358, 24.459], [10.258, 6.607, 22.7], [10.257, 3.106, 22.702], [8.522, 4.836, 17.354], [2.521, 4.855, 24.47], [1.226, 3.105, 24.094], [3.667, 8.452, 20.801], [3.242, 8.546, 17.402], [8.558, 1.392, 20.681], [7.773, 4.857, 24.457], [6.481, 3.104, 24.088], [3.656, 9.215, 13.304], [9.143, 4.856, 22.986], [4.523, 1.394, 19.232], [4.751, 8.685, 18.925], [7.902, 6.606, 20.295], [0.08, 1.355, 24.514], [5.747, 2.896, 19.806], [1.264, 5.022, 20.784], [5.334, 1.354, 24.52], [8.799, 4.805, 20.933], [6.542, 8.061, 19.935], [1.227, 10.104, 24.094], [0.079, 4.856, 24.516], [2.48, 6.609, 22.512], [5.031, 2.362, 14.587], [10.059, 1.428, 19.004], [0.414, 9.984, 19.117], [7.565, 9.897, 20.332], [10.256, 10.105, 22.703], [8.296, 10.416, 18.478], [3.416, 1.35, 20.991], [5.004, 10.105, 22.707], [6.48, 6.604, 24.087], [2.521, 1.358, 24.471], [5.333, 8.354, 24.519], [1.684, 9.919, 17.232], [9.144, 1.356, 22.986], [1.595, 6.366, 15.386], [2.478, 3.11, 22.511], [7.731, 6.609, 22.501], [5.887, 5.575, 15.268], [7.145, 6.388, 16.959], [2.521, 8.358, 24.468], [3.893, 8.355, 22.997], [4.356, 6.534, 15.739], [1.933, 3.194, 20.505], [5.333, 4.855, 24.519], [7.773, 8.357, 24.456], [8.271, 8.885, 16.278], [1.962, 10.094, 20.538], [1.697, 3.242, 17.269], [0.079, 8.354, 24.516], [5.004, 3.105, 22.707], [10.483, 4.316, 16.585], [6.48, 10.104, 24.088], [9.144, 8.355, 22.986], [6.051, 9.323, 17.522], [3.07, 2.812, 18.851], [3.109, 10.344, 18.884], [5.005, 6.604, 22.705], [3.891, 4.855, 22.998], [2.478, 10.111, 22.512], [4.211, 6.664, 18.877], [6.175, 2.422, 16.215], [2.901, 4.83, 17.656], [7.632, 3.297, 20.299], [7.559, 3.955, 15.791], [7.846, 10.394, 10.041], [6.806, 5.141, 19.347], [2.833, 6.675, 16.945], [1.46, 6.727, 18.578], [3.841, 9.237, 11.388], [8.048, 3.393, 12.583], [2.534, 2.837, 15.531], [1.141, 8.162, 20.558], [3.798, 4.787, 20.709], [8.474, 3.07, 18.452], [8.825, 6.382, 12.91], [7.432, 0.877, 16.172], [0.073, 7.914, 18.91], [5.701, 10.426, 19.966], [0.178, 5.438, 15.104], [4.784, 4.668, 18.854], [9.45, 4.677, 12.146], [8.944, 8.392, 20.79], [0.364, 8.467, 17.216], [1.968, 9.877, 15.313]]}, "structure_after_r2SCAN": {"cell_angstrom": [10.5, 10.5, 30.0], "elements": "O O O O O O Si O Si Si Si O O O O O Si Si Si O O O O O O Si Si Si O O O Si O O O O Si O O O O Si O O O O Si Si O O Si Si O O Si O O O O O Si Si Si Si O O O Si O O O Si O O Hf O O Hf O Hf O O O Hf O Hf O O O O Hf O Hf Hf Hf Hf O O O O O O Hf O O O Hf O Hf O O O O Hf O O Hf Hf O O O Hf O O Hf O Hf O O O Hf Hf O O O Hf Hf O O O O Hf O O Sn O Sn O O O Sn O Sn O O O O O O O Ti O Ti Sn Sn O O O", "tags": "101110011011010001010010011000100001011110010000100011110011111001010101211122122221221112212111211211222111121122221212211221122111221221112221111111111111111111111111", "positions_angstrom": [[7.691, 2.476, 10.214], [5.072, 6.774, 6.778], [4.527, 7.198, 10.242], [6.733, 6.542, 14.676], [2.25, 8.363, 10.896], [7.881, 7.636, 6.441], [1.552, 8.604, 6.783], [5.459, 3.695, 17.427], [3.245, 5.944, 9.987], [4.148, 9.952, 6.616], [7.671, 6.793, 15.936], [1.632, 6.253, 9.945], [2.979, 3.093, 6.685], [6.787, 0.975, 12.175], [3.766, 5.393, 8.508], [9.77, 1.144, 8.873], [4.413, 2.364, 6.917], [2.341, 9.889, 13.942], [8.202, 1.289, 9.276], [3.597, 4.937, 11.144], [1.189, 4.68, 8.267], [5.832, 3.13, 6.609], [9.057, 5.89, 15.757], [2.469, 7.542, 7.648], [9.342, 5.638, 5.72], [0.832, 8.97, 11.406], [7.19, 10.105, 11.472], [9.357, 4.074, 6.166], [6.7, 7.83, 8.632], [0.802, 9.751, 7.647], [10.068, 7.951, 11.265], [0.252, 5.694, 9.128], [4.373, 0.968, 6.068], [9.897, 6.681, 8.128], [2.63, 5.498, 6.185], [7.388, 7.063, 10.9], [3.447, 0.871, 9.07], [0.573, 0.722, 17.423], [0.495, 10.11, 10.333], [5.23, 4.909, 13.311], [1.1, 9.617, 12.861], [7.42, 2.819, 6.889], [1.883, 1.278, 8.887], [3.137, 3.292, 13.044], [0.444, 3.66, 6.079], [4.423, 2.023, 8.505], [1.805, 4.212, 6.81], [0.62, 0.262, 8.886], [4.436, 0.954, 17.401], [3.784, 10.035, 8.208], [9.432, 7.019, 6.588], [6.34, 7.835, 7.055], [5.859, 9.131, 10.978], [9.79, 5.019, 10.238], [6.113, 7.658, 10.128], [0.081, 4.201, 13.508], [8.34, 2.939, 5.48], [7.462, 1.465, 7.822], [2.899, 0.89, 13.802], [3.788, 0.517, 10.607], [4.349, 4.07, 12.318], [8.598, 7.629, 11.901], [3.184, 2.381, 14.399], [3.541, 6.37, 7.233], [8.438, 3.956, 7.565], [8.036, 9.093, 12.384], [2.795, 9.296, 5.911], [6.875, 2.554, 11.642], [5.598, 9.187, 6.491], [5.368, 3.063, 11.478], [0.24, 7.899, 6.044], [7.066, 9.45, 17.214], [7.302, 2.53, 22.648], [0.437, 0.761, 20.768], [2.056, 5.934, 20.51], [0.084, 2.619, 19.082], [7.302, 9.531, 22.649], [3.463, 0.776, 23.146], [8.862, 5.993, 18.862], [0.798, 6.025, 24.241], [7.346, 0.778, 24.606], [9.83, 6.027, 22.847], [9.829, 2.527, 22.849], [8.25, 4.208, 17.407], [2.093, 4.276, 24.617], [0.798, 2.525, 24.241], [3.253, 7.882, 20.938], [2.976, 7.926, 17.453], [8.18, 0.827, 20.792], [7.345, 4.278, 24.604], [6.053, 2.525, 24.236], [3.643, 9.013, 13.369], [8.716, 4.276, 23.133], [4.118, 0.809, 19.351], [4.418, 8.095, 19.087], [7.59, 6.052, 20.472], [-0.348, 0.776, 24.662], [5.374, 2.259, 19.954], [0.84, 4.444, 20.872], [4.906, 0.775, 24.667], [8.472, 4.216, 21.069], [6.201, 7.49, 20.046], [0.799, 9.525, 24.242], [-0.349, 4.277, 24.663], [2.052, 6.029, 22.66], [4.733, 2.601, 14.941], [9.722, 0.794, 19.127], [0.109, 9.385, 19.168], [7.178, 9.333, 20.488], [9.828, 9.525, 22.85], [7.944, 9.823, 18.608], [3.023, 0.732, 21.112], [4.576, 9.526, 22.854], [6.052, 6.025, 24.235], [2.093, 0.779, 24.618], [4.905, 7.775, 24.666], [1.443, 9.316, 17.301], [8.716, 0.776, 23.134], [1.383, 5.854, 15.57], [2.051, 2.53, 22.658], [7.303, 6.03, 22.648], [5.692, 4.899, 15.306], [6.947, 5.785, 17.025], [2.093, 7.778, 24.615], [3.465, 7.775, 23.144], [4.135, 5.751, 15.886], [1.495, 2.604, 20.657], [4.905, 4.276, 24.666], [7.345, 7.777, 24.603], [7.916, 8.32, 16.38], [1.606, 9.481, 20.66], [1.359, 2.638, 17.405], [-0.349, 7.774, 24.663], [4.576, 2.526, 22.854], [10.18, 3.736, 16.691], [6.053, 9.524, 24.236], [8.716, 7.776, 23.133], [5.682, 8.767, 17.657], [2.594, 2.132, 19.02], [2.772, 9.709, 18.993], [4.577, 6.025, 22.852], [3.463, 4.275, 23.145], [2.051, 9.532, 22.659], [3.85, 6.08, 19.053], [5.876, 1.936, 16.511], [2.708, 4.145, 17.824], [7.247, 2.745, 20.467], [7.303, 3.348, 15.833], [7.826, 10.384, 10.014], [6.289, 4.622, 19.889], [2.654, 6.013, 17.119], [1.161, 6.105, 18.636], [3.846, 9.279, 11.481], [7.837, 3.489, 12.522], [2.045, 2.701, 15.486], [0.732, 7.547, 20.62], [3.355, 4.162, 20.868], [8.015, 2.544, 18.574], [8.853, 6.42, 12.892], [7.014, 0.318, 16.338], [-0.228, 7.297, 18.92], [5.312, 9.845, 20.088], [0.005, 4.891, 15.242], [4.469, 4.099, 19.12], [9.339, 4.675, 12.141], [8.541, 7.854, 20.978], [0.085, 7.907, 17.236], [1.852, 9.518, 15.382]]}, "run_times": ["melt and quench of 2 cells with the learned potential PET-MAD, 64 runs (168 atoms): 2,033 to 5,583 s each on 4 vCPUs (AMD EPYC, Intel Xeon).", "r²SCAN relaxation, 127 runs (168 atoms): 109 to 1,089 s each on 16 vCPUs (AMD EPYC, Intel Xeon).", "HSE06 single point, 3 runs (168 atoms): 490 to 1,494 s each on 16 vCPUs (AMD EPYC, Intel Xeon)."]}